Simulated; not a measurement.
{"formula": "AgTaO3", "space_group": "R3c", "property": "Pockels effect", "method": {"name": "r²SCAN perturbation theory for χ⁽²⁾, the Raman tensors, the Born charges and the vibrations at Γ, in a clamped cell at 0 K and at low optical frequency", "program": "The DFT code, with our own scripts for combining those by Veithen, Gonze and Ghosez's formula", "known_error": "The error of these figures isn't known, since our tests against measurement counted no such run."}, "notes": ["The values leave out spin–orbit coupling.", "The remaining notes are on the crystal's structure and ground state.", "The crystal's structure is within 0.1 Å of space group R-3c.", "r²SCAN puts Cu's and Ag's filled d levels too high, so such a compound's gap is typically 0.8 to 1.5 eV too narrow, and can close."], "values": {"largest_r_pm_per_V": null, "largest_n3r_pm_per_V": null, "largest_n3r_over_the_permittivity_along_the_field_pm_per_V": null}, "structure": {"cell": {"a": 5.522, "c": 13.766}, "sites": [["Ag", "6a", 0, 0, 0], ["Ta", "6a", 0, 0, 0.2511], ["O", "18b", -0.0006, 0.4417, 0.4982]], "relaxed_in": "r²SCAN", "starting_structure": "a measured one from the Crystallography Open Database"}, "ground_state": {"method": "r²SCAN", "program": "dft", "energy_above_hull_meV_per_atom": 0, "magnetic_order": "none"}, "notes_on_the_results": {"notes": ["This run failed a check, so its figures are only in these notes, as calculated, and aren't given as values. The clamped permittivity, which follows the same vibrations, rests on a polar vibration so soft, at 53 cm⁻¹, that a small error in the forces would change it by more than a fifth. That vibration's kinetic energy is 48% O, 39% Ta and 13% Ag.", "The electrons' response keeps r²SCAN's own gap, which is about 2.4 eV on its k-mesh, though a mesh can miss the band edges. The cell is clamped, as above its acoustic resonances, so the part that a piezoelectric strain adds is left out.", "r in pm/V, with its electrons' and its ions' parts in brackets, and x along a and z along c: r₃₃ = +130 (+0.51, +129), r₁₃ = +55.1 (+0.12, +54.9), r₅₁ = +30.6 (+0.12, +30.5), r₂₂ = +10.8 (+0.15, +10.7), and symmetry gives the rest.", "The largest coefficient for any polarisation of the light and direction of the field is 130 pm/V, for light polarised along c and a field along c. The clamped permittivity along that field is 551.", "Of that coefficient, taken as positive, the electrons give +0.51 pm/V and the ions +129. The ions' largest parts come from the vibrations at 53 cm⁻¹ (+114 pm/V, with its kinetic energy 48% on O, 39% on Ta and 13% on Ag) and 85 cm⁻¹ (+14.1 pm/V, with 55% on Ag and 38% on O). An assumed error of 0.06 eV/Å² in the force constants could change the largest r by about 23.2 pm/V.", "The electrons' refractive index n at low frequency is 2.434 for light polarised across c and 2.424 along it. A field E changes the refractive index n by −n³rE/2.", "The product n³r reaches 1850 pm/V, for about the same light and field as r.", "The ratio of n³r to the clamped permittivity along the field reaches 3.38 pm/V, for light polarised at θ = 16° from z and φ = −30° from x, and a field at θ = 33° from z and φ = −30° from x. There n is 2.425, the clamped permittivity is 480, and r is 114 pm/V, of which the electrons give +0.44 pm/V and the ions +113. The ions' largest part comes from the vibration at 53 cm⁻¹ (+92.2 pm/V, with its kinetic energy 48% on O, 39% on Ta and 13% on Ag). An assumed error of 0.06 eV/Å² in the force constants could change the r in the largest n³r over the permittivity by about 19.8 pm/V."]}, "run_times": {"this_property": ["r²SCAN DFPT Raman tensors and χ⁽²⁾ with their ground state (10 atoms, 4×4×4 k-mesh, 7×7×7 k-mesh for the density and further k-points of its own for the field's response): 56 s on 16 vCPUs (AMD EPYC).", "r²SCAN DFPT Γ-point phonons, permittivity and Born charges with their ground state (10 atoms, 5×5×5 k-mesh, further k-points of its own for the field's response): 41 s on 16 vCPUs (Intel Xeon).", "r²SCAN DFPT Γ-point phonons with their ground state (10 atoms, 8×8×8 k-mesh): 35 s on 16 vCPUs (AMD EPYC).", "Together these used 35 vCPU-minutes."]}}